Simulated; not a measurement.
{"formula": "Ag7PS6", "space_group": "P2_13", "property": "effective masses", "method": {"name": "r²SCAN without spin–orbit coupling or phonons, as the bare bands' conductivity masses, averaged over each edge's carriers at 300 K", "program": "The DFT code and BoltzTraP2 26.3.1", "known_error": "We have no test on bands as narrow as its holes', whose masses depend strongly on the functional, and whose real carriers often hop as small polarons, while in our tests the electrons' masses of 12 semiconductors were 8% off HSE06's."}, "notes": ["The distance to the next band is the least at one k-point, among the states within 0.1 eV of the edge.", "The remaining notes are on the crystal's structure and ground state.", "r²SCAN puts Cu's and Ag's filled d levels too high, so such a compound's gap is typically 0.6 to 1.1 eV too narrow, and can close."], "structure": {"cell": {"a": 10.433}, "sites": [["Ag", "4a", 0.0983, 0.0983, 0.0983], ["Ag", "12b", 0.016, 0.3499, 0.3226], ["Ag", "12b", 0.0265, 0.762, 0.7608], ["P", "4a", 0.4982, 0.4982, 0.4982], ["S", "4a", 0.2317, 0.2317, 0.2317], ["S", "4a", 0.6132, 0.6132, 0.6132], ["S", "4a", 0.9655, 0.9655, 0.9655], ["S", "12b", 0.1065, 0.6219, 0.1153]], "relaxed_in": "r²SCAN", "starting_structure": "a calculated one from the Materials Project"}, "values": {"electron_mass_mₑ": 0.24, "electron_density_of_states_mass_mₑ": 0.23, "effective_density_of_conduction_states_at_300_K_per_cm3": 2.8e+18, "conduction_bottom_at": "Γ", "distance_to_the_next_conduction_band_eV": 0.56, "hole_mass_mₑ": 4.9, "hole_density_of_states_mass_mₑ": 9.4, "effective_density_of_valence_states_at_300_K_per_cm3": 7.3e+20, "valence_top_at": "Γ", "distance_to_the_next_valence_band_eV": 0.0}, "ground_state": {"method": "r²SCAN", "program": "dft", "energy_above_hull_meV_per_atom": 0, "magnetic_order": "none"}, "run_times": {"this_property": ["r²SCAN single point with band energies, 9 runs (56 atoms, 3×3×3 k-mesh): from 11 s (bands at 1 k-point) to 6.5 min (bands at 160 k-points) on 16 vCPUs (AMD EPYC), summing to 34 min.", "BoltzTraP2, band interpolation and Boltzmann transport (56 atoms, 14 bands, 208 irreducible k-points): 5 s on 4 vCPUs (AMD EPYC).", "Together these used 9.1 vCPU-hours."]}}